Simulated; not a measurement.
{"formula": "SnB2S4", "space_group": "Cccm", "property": "Seebeck coefficient against doping and temperature", "of": {"carriers": "holes"}, "method": {"name": "Boltzmann equation at a constant relaxation time, on r²SCAN's bands with spin–orbit coupling", "program": "The DFT code and BoltzTraP2 26.3.1", "known_error": "In our only tests with gaps over 1 eV in r²SCAN, on three oxides and TiCoSb, whose gaps reach 2.2 eV, it fell short of all 14 measured coefficients, typically by a third. Our checks add no k-points between the lines that a note describes, so a value can occasionally be off by several times what they show, above all where many bands cross near an edge, as in a supercell."}, "notes": ["Each mass is that of one parabolic band with as many holes and the same conductivity or Seebeck coefficient.", "The values without an axis are for grains of all orientations side by side.", "While one sign of carrier conducts, the coefficient depends on how the relaxation time changes with energy, and not on its length. The second set of values has scattering in proportion to the density of states, which in doped crystals missed measurements by more, nearly always falling short, and sometimes had the wrong sign.", "The highest power factor is sought among the dopings of 10¹⁷ to 10²¹ per cm³ that give the coefficient the carriers' own sign, and leave the Fermi level within 0.5 eV of the gap.", "Doping only moves the Fermi level in the static crystal's bands, which is crude at 10²¹ per cm³. Phonon drag and polarons are left out, and whether the crystal can be so doped or so heated isn't calculated.", "The remaining notes are on the crystal's structure and ground state.", "The gap in r²SCAN is typically 20 to 30% too narrow, by our tests."], "values": {"net_doping_per_cm3": [1e+18, 1e+19, 1e+20, 1e+21], "seebeck_coefficient_microvolt_per_K": {"300 K": [570, 372, 179, 41], "600 K": [642, 444, 248, 78], "900 K": [686, 487, 290, 108]}, "seebeck_coefficient_with_scattering_by_density_of_states_microvolt_per_K": {"300 K": [545, 347, 157, 14], "600 K": [613, 415, 218, 38], "900 K": [649, 451, 253, 63]}, "seebeck_coefficient_by_axis_microvolt_per_K": {"a": {"300 K": [560, 362, 169, 34], "600 K": [630, 432, 236, 67], "900 K": [672, 474, 277, 95]}, "b": {"300 K": [null, null, 208, 59], "600 K": [676, 478, 281, 106], "900 K": [722, 524, 326, 140]}, "c": {"300 K": [573, 375, 183, 41], "600 K": [646, 448, 251, 79], "900 K": [688, 489, 292, 107]}}, "conductivity_over_relaxation_time_1e18_per_ohm_m_s": {"300 K": [0.042, 0.42, 4.1, 32], "600 K": [0.038, 0.38, 3.7, 30], "900 K": [0.034, 0.34, 3.3, 27]}, "conductivity_over_relaxation_time_by_axis_1e18_per_ohm_m_s": {"a": {"300 K": [0.055, 0.54, 5.2, 34], "600 K": [0.045, 0.45, 4.4, 32], "900 K": [0.038, 0.38, 3.7, 28]}, "b": {"300 K": [null, null, 0.96, 12], "600 K": [0.01, 0.11, 1.1, 12], "900 K": [0.011, 0.11, 1.1, 12]}, "c": {"300 K": [0.061, 0.61, 6.0, 51], "600 K": [0.057, 0.57, 5.6, 48], "900 K": [0.052, 0.51, 5.1, 43]}}, "undoped_seebeck_coefficient_microvolt_per_K": {"900 K": 304}, "undoped_seebeck_coefficient_with_scattering_by_density_of_states_microvolt_per_K": {"900 K": 510}, "undoped_seebeck_coefficient_by_axis_microvolt_per_K": {"a": {"900 K": 537}, "b": {"900 K": 287}, "c": {"900 K": 171}}, "undoped_conductivity_over_relaxation_time_1e18_per_ohm_m_s": {"900 K": 0.00014}, "undoped_conductivity_over_relaxation_time_by_axis_1e18_per_ohm_m_s": {"a": {"900 K": 0.00014}, "b": {"900 K": 4.8e-05}, "c": {"900 K": 0.00024}}, "undoped_carriers_of_each_sign_per_cm3": {"900 K": 2700000000000000.0}, "fermi_level_below_the_valence_band_top_eV": {"300 K": [-0.11, -0.05, 0.02, 0.2], "600 K": [-0.27, -0.15, -0.03, 0.18], "900 K": [-0.46, -0.28, -0.09, 0.16]}, "conductivity_mass_in_electron_masses": {"300 K": [0.68, 0.68, 0.7, 0.87], "600 K": [0.75, 0.75, 0.76, 0.92], "900 K": [0.84, 0.84, 0.86, 1.0]}, "seebeck_mass_in_electron_masses": {"300 K": [1.8, 1.8, 1.7, 1.4], "600 K": [1.6, 1.6, 1.6, 1.4], "900 K": [1.5, 1.5, 1.5, 1.3]}, "highest_power_factor_over_relaxation_time_1e10_W_per_m_K2_s": {"300 K": 13, "600 K": 27, "900 K": 38}, "doping_at_that_power_factor_per_cm3": {"300 K": 1e+20, "600 K": 3e+20, "900 K": 4e+20}, "seebeck_coefficient_at_that_power_factor_microvolt_per_K": {"300 K": 161, "600 K": 164, "900 K": 170}, "gap_of_these_bands_eV": 1.85}, "structure": {"cell": {"a": 5.167, "b": 10.068, "c": 10.076}, "sites": [["Sn", "4a", 0, 0, 0.25], ["B", "8l", 0.0004, 0.2542, 0], ["S", "8k", 0.25, 0.25, 0.1428], ["S", "8l", 0.2439, 0.8923, 0]], "relaxed_in": "r²SCAN", "starting_structure": "a calculated one, made by putting other elements into a structure from the Materials Project or the Crystallography Open Database and relaxing it with the learned potential PET-OMat"}, "ground_state": {"method": "r²SCAN", "program": "dft", "energy_above_hull_meV_per_atom": 47, "magnetic_order": "none"}, "notes_on_the_results": {"notes": ["The bands have a gap of 1.85 eV, against a gap of 1.89 eV without spin–orbit coupling.", "Within 0.3 eV of their top, the valence bands have maxima at a point near k = (0.39, 0.27, 0) (2 valleys) and at the zone-boundary point k = (0, 1, 0) (one valley, 0.16 eV lower). Here k is in the reciprocal axes of the conventional cell. Valleys with a barrier of under 15 meV between them count as one. Where two bands cross, the interpolation can make the crossing look like a valley.", "The sums count the calculated bands' states within 1.2 eV of the band edges, with BoltzTraP2's limit on the Fermi function's argument (fd._FD_XMAX) set to 60. For the second set, our script finds the mean squared velocity at each energy in bins of 0.005 meV, on up to eight randomly shifted k-meshes.", "BoltzTraP2 interpolated the bands from 881 k-points that symmetry leaves distinct, and misses further points near the edges by about 1 meV. The crystal's lattice planes lie up to 10.1 Å apart, so each k-point near a band edge was put on a line of 12 across the zone, at right angles to those planes. As a check, the sums were repeated with lines of half as many, and with a Fourier series that is smoother from one line to the next, each time with other random shifts. That changes the given tables of Seebeck coefficients and conductivities by 5% or less, with a coefficient's size taken as at least 86 μV/K and at most 500. Any that it changes by over 5%, or doesn't give, is null, as is an axis's coefficient wherever its conductivity is. So is any mass or power factor that rests on one, or itself changes by over 10%, or whose best doping isn't settled.", "The undoped values hang on the gap, and the coefficient above all on the assumption that electrons and holes have the same relaxation time. At 900 K they hold only for a perfect crystal, since a real one's defects can outnumber so few carriers. At 300 and 600 K so few carriers cross the gap that they aren't given.", "The remaining notes are on the crystal's structure and ground state.", "Another structure of this formula, one built by analogy with a form of SrB₂S₄, in space group P2_1/c, lies 27 meV per atom below the crystal."]}, "run_times": {"this_property": ["r²SCAN+SOC single point with band energies, 3 runs (14 atoms, 48 k-points): from 12 s (bands at 34 k-points) to 38 s (bands at 191 k-points) on 16 vCPUs (AMD EPYC), summing to 82 s.", "r²SCAN+SOC single point with band energies, 3 runs (14 atoms, 48 k-points): from 36 s (bands at 182 k-points) to 97 s (bands at 183 k-points) on 16 vCPUs (Intel Xeon), summing to 3.0 min.", "BoltzTraP2, band interpolation and Boltzmann transport, 3 runs (14 atoms, 10 bands): from 16 s (762 irreducible k-points) to 21 s (881 irreducible k-points) on 4 vCPUs (AMD EPYC), summing to 55 s.", "BoltzTraP2, band interpolation and search for valleys (14 atoms, 10 bands, 340 irreducible k-points): 2 s on 4 vCPUs (Intel Xeon).", "Together these used 73 vCPU-minutes."]}}